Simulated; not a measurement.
{"formula": "V14MoRu", "space_group": "P4/mmm", "property": "plasma frequency and Fermi velocity", "method": {"name": "r²SCAN", "program": "The DFT code and BoltzTraP2 26.3.1", "known_error": "In our tests on 28 metals, its plasma frequencies missed the measured ones by 13% in the median and were mostly too high, most of all in the magnets Fe and FeSn, at 1.7 and 2.6 times the measured."}, "notes": ["BoltzTraP2 interpolated the bands from 105 irreducible k-points. The sums over the Fermi surface are at 300 K, without spin–orbit coupling. The plasma frequency is Drude's, unscreened. All electrons are taken to have one mean free path λ, which isn't calculated. Correlations that make electrons heavier are left out.", "These are the figures of the magnetic order that is given, and can change much with that order.", "The remaining notes are on the crystal's structure and ground state.", "r²SCAN can give a metal moments that are too large, or that the real one lacks, and can choose the wrong order."], "structure": {"cell": {"a": 5.979, "c": 5.991}, "sites": [["V", "1a", 0, 0, 0], ["V", "1c", 0.5, 0.5, 0], ["V", "2e", 0, 0.5, 0.5], ["V", "2f", 0, 0.5, 0], ["V", "8r", 0.2513, 0.2513, 0.2487], ["Mo", "1b", 0, 0, 0.5], ["Ru", "1d", 0.5, 0.5, 0.5]], "relaxed_in": "r²SCAN", "starting_structure": "a calculated one from the Alexandria database"}, "values": {"plasma_frequency_eV": 6.11, "rms_fermi_velocity_1e5_m_per_s": 3.78, "resistivity_times_mean_free_path_1e-16_ohm_m2": 5.37, "lowest_plasma_frequency_eV": 6.1, "highest_plasma_frequency_eV": 6.13, "resistivity_times_mean_free_path_along_best_axis_1e-16_ohm_m2": 5.36, "resistivity_times_mean_free_path_along_worst_axis_1e-16_ohm_m2": 5.38, "spin_polarisation_of_current_percent": -3}, "ground_state": {"method": "r²SCAN", "program": "dft", "energy_above_hull_meV_per_atom": 13, "magnetic_order": "ferromagnetic"}, "notes_on_the_results": {"notes": ["The plasma frequency is 6.10 eV in the ab plane and 6.13 along c, with a root mean square of 6.11.", "The resistivity times λ is 5.38 × 10⁻¹⁶ Ω m² in the ab plane and 5.36 along c, with a harmonic mean of 5.37.", "The mean plasma frequency is 4.27 eV for the majority spin and 4.38 eV for the minority spin, which add in squares. In these sums the two spins have 0.53 and 0.81 states per eV and atom, with root-mean-square velocities of 4.20 and 3.48 × 10⁵ m/s. With one relaxation time, the current's spin polarisation is 3%, in favour of the minority spin."]}, "run_times": {"this_property": ["r²SCAN single point with band energies, 3 runs (16 atoms, 1,024 k-points, spin-polarised): from 41 s (bands at 105 k-points) to 94 s (bands at 45 k-points) on 16 vCPUs, summing to 3.5 min.", "BoltzTraP2, band interpolation and Boltzmann transport, 2 runs (16 atoms): 7 s (34 bands, 45 irreducible k-points) and 7 s (37 bands, 105 irreducible k-points) on 4 vCPUs (AMD EPYC).", "Together these used 57 vCPU-minutes."]}}